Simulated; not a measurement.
{"formula": "TiTa3Cr8", "space_group": "P3m1", "property": "Bader charges", "method": {"name": "r²SCAN, with Bader's analysis of the density", "program": "our DFT code", "known_error": "In our tests on over 100 crystals, our DFT code's and VASP's mean charges of an element differed by 0.01 e in the median, and by about 0.3 e at most, in perchlorates, where our DFT code's match a calculation with all the electrons."}, "notes": ["Sites are numbered by element in the order of the structure's list, and are given only where an element's atoms differ by 0.05 e or more.", "A Bader charge is not an oxidation state: in a salt it's usually smaller, and in an alloy it also counts how the atoms share the space.", "Our own script averages the atoms' charges, and gives any maximum of the density on a bond between two like atoms of a non-metal or metalloid to those atoms.", "Electrons between the atoms, as in an electride, count as an atom's unless the density has a maximum there.", "The values leave out spin–orbit coupling.", "The remaining notes are on the crystal's structure and ground state.", "r²SCAN puts the magnetic metals Cr, Fe and Co too low in energy beside many of their compounds, so one that has been made can seem unstable, most of all where that element is among its competing phases."], "caution": "The crystal's structure or ground state is in some doubt; see the notes after the results.", "structure": {"cell": {"a": 4.855, "c": 7.976}, "sites": [["Ti", "1a", 0, 0, 0], ["Ta", "1a", 0, 0, 0.3776], ["Ta", "1b", "1/3", "2/3", 0.4995], ["Ta", "1b", "1/3", "2/3", 0.8803], ["Cr", "1c", "2/3", "1/3", 0.4392], ["Cr", "1c", "2/3", "1/3", 0.939], ["Cr", "3d", 0.4972, 0.5028, 0.1884], ["Cr", "3d", 0.8366, 0.1634, 0.6901]], "relaxed_in": "r²SCAN", "starting_structure": "a calculated one from the Alexandria database"}, "values": {"mean_charges_e": {"Ti": 1.35, "Ta": 0.66, "Cr": -0.42}, "charges_of_unlike_sites_e": {"Ta1": 0.68, "Ta2": 0.71, "Ta3": 0.6, "Cr1": -0.39, "Cr2": -0.5, "Cr3": -0.43, "Cr4": -0.38}, "mean_basin_volumes_Å3": {"Ti": 10.0, "Ta": 15.6, "Cr": 13.2}}, "ground_state": {"method": "r²SCAN", "program": "our DFT code", "energy_above_hull_meV_per_atom": 71, "magnetic_order": "none"}, "notes_on_the_results": {"notes": ["The remaining notes are on the crystal's structure and ground state.", "Another structure of this formula, one built by analogy with a form of TiTa₃Fe₈, in space group R3m, lies 16 meV per atom below the crystal."]}, "run_times": {"this_property": ["Our DFT code, r²SCAN single point with Bader charges (12 atoms, 700 k-points): 2.0 min on 4 vCPUs (Intel Xeon)."]}}